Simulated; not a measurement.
{"material": "amorphous SiO₂/largely crystalline HfO₂ with an oxide layer of 75% Sc and 25% Sm", "family": "dipole layers between amorphous silica and largely crystalline hafnia", "design": {"dopant": "Sm", "codopant": "Sc", "share": 75}, "added_cations_1e14_per_cm2": {"Sc": 5.44, "Sm": 1.81}, "method": "Learned potentials made this structure. NEP89 quenched the two films, and PET-MAD relaxed them, and then, with every mass set to 25 u, melted the middle of the stack at 5000 K, held it at 3200 K for 4.5 ps, cooled it to 1400 K in 9 ps and then to 100 K, and relaxed it. r²SCAN in our DFT code at 500 eV (PAW, Γ point, dipole correction) then relaxed it for up to 12 steps, towards 0.12 eV/Å. Atoms tagged 0 stayed where the potentials put them, and those tagged 2 moved as one body. The undoped stacks' and crystalline oxides' values were calculated beforehand in our DFT code, with the same PAW files. A threshold shift is the vacuum step of a blank, which is the same stack with a layer of HfO₂, less this stack's. The learned potential is poor for open 4f shells, so it melted Y in place of Sm, and only the DFT relaxation tells the two apart. There Sm is trivalent, with its 4f electrons held in the core, so their levels are left out of the gap.", "check_against_measurements": "This method missed its check: for six elements, differences between mean shifts were 0.32 V off, where 0.25 was allowed and predicting no change gives 0.44. That supports a large change's direction, and not its size. The other quantities are unchecked. Measured with Sc alone, in other stacks: −0.05 V for a whole film of its oxide, with fixed charge taken out (Adachi et al., ECS Transactions 11(4), 157, 2007). No measured shift was compared for Sm.", "limits": "There is no silicon channel, gate metal or fixed charge, and the layer was put at the interface by hand. The potentials have no explicit long-range electrostatics. PET-MAD's energies favour large dipoles more than r²SCAN's do, so it probably exaggerates differences between layers. The slab's free faces can set its gap. The melt's height is fixed by an assumed volume for each oxide, which the added thickness mostly repeats.", "note": "This is one small glass. Its step scatters from glass to glass by 0.6 to 1.2 V, depending on the layer, so only the mean of many is a prediction. A state's shares are as our DFT code divides it among the atoms, and another division would give other shares.", "caution": "Some of these results are doubtful; see the notes after them.", "zero_of_the_shifts": "The blank only adds HfO₂ to HfO₂, which should shift nothing, yet its vacuum step lies 0.26 ± 0.05 V from that of the stack with no layer, for an unknown cause. So the zero of these shifts is unsure by about that much, and those from the blank were mostly more negative than the measured ones. This layer's mean shift is negative from the blank and positive from the stack with no layer, so the calculation doesn't show which way it moves a threshold.", "threshold_shift_of_all_cells_V": {"mean": -0.193, "standard_error": 0.064, "cells": 128, "mean_from_the_stack_with_no_layer": 0.072}, "r2SCAN": {"vacuum_step_hafnia_less_silica_eV": -1.726, "slab_gap_eV": 3.995, "highest_filled_state_shares": {"O": 0.95, "Si": 0.0, "Hf": 0.05, "Sc": 0.0, "Sm": 0.0}, "lowest_empty_state_shares": {"O": 0.38, "Si": 0.0, "Hf": 0.56, "Sc": 0.05, "Sm": 0.0}, "threshold_shift_V": 0.361, "largest_force_left_eV_per_angstrom": 0.104, "dopants": {"Sc": {"effective_coordination_number": 4.52, "oxygen_bond_angstrom": 2.051, "share_of_its_oxygens_on_Si": 0.42, "share_of_its_oxygens_on_Hf": 0.75}, "Sm": {"effective_coordination_number": 5.4, "oxygen_bond_angstrom": 2.35, "share_of_its_oxygens_on_Si": 0.38, "share_of_its_oxygens_on_Hf": 0.69}}, "Si_O_Si_bridges": 41, "oxygens_on_one_Si": 14, "O_O_bonds": 0}, "structure_from_the_learned_potentials": {"cell_angstrom": [10.5, 10.5, 29.0], "elements": "O O O O O Si Si O Si Si Si Si O O O O O O Si O O O Si O Si Si O Si Si O O O O O O Si O O O O Si O O O O Si Si Si O O O Si Si Si O O O O O O O Si O O O Si O O Si Si O O Hf O O O Hf Hf O O O O Hf O O Hf O O Hf O Hf O O O Hf O O O O O Hf Hf O O O O O O O Hf O O O O O O O Hf Hf Hf Hf O O O O O Hf O O Hf Hf O O Hf Hf O O Hf Hf O Hf Hf O O Sc O O O Sm Sc O Sm O O Sc O O O O O Sc Sc O Sc", "tags": "00011101110100101100001110110011101000110001010010101100001001111000111112211211212111211122221112222112222221121112112221112222221211211211122111111111111111111111", "positions_angstrom": [[0.65, 7.372, 8.777], [7.923, 1.244, 9.006], [8.606, 9.774, 5.992], [9.501, 7.03, 14.592], [2.812, 9.456, 10.889], [7.796, 6.784, 10.157], [7.054, 9.508, 6.435], [6.457, 7.15, 11.003], [8.166, 2.852, 9.418], [5.949, 8.008, 12.294], [3.577, 5.791, 7.368], [6.781, 9.397, 16.643], [9.646, 9.429, 8.3], [1.666, 3.479, 5.44], [8.852, 7.98, 10.258], [0.365, 2.667, 7.539], [0.791, 5.173, 10.251], [2.964, 6.838, 10.762], [6.63, 6.561, 7.17], [2.725, 1.775, 7.062], [2.504, 6.864, 6.768], [7.392, 6.573, 8.615], [9.419, 8.312, 15.636], [1.46, 1.097, 11.615], [6.711, 3.294, 12.088], [6.426, 0.661, 8.743], [5.642, 0.534, 10.152], [9.974, 4.62, 10.999], [10.016, 9.482, 6.732], [9.395, 3.806, 5.668], [9.524, 3.192, 10.297], [8.648, 5.554, 10.789], [4.308, 0.627, 12.509], [0.58, 0.2, 6.549], [6.678, 1.686, 12.353], [1.262, 1.297, 7.552], [8.175, 3.65, 7.981], [7.003, 2.709, 5.741], [6.978, 3.374, 10.453], [5.313, 4.062, 12.483], [0.353, 3.848, 6.392], [1.536, 0.612, 8.98], [5.041, 6.431, 7.459], [3.2, 2.996, 13.75], [3.737, 4.37, 6.622], [2.868, 8.079, 11.755], [5.783, 1.675, 6.051], [3.136, 2.977, 6.057], [10.432, 4.649, 12.584], [4.432, 2.27, 5.324], [3.935, 7.761, 17.129], [7.929, 3.869, 6.394], [2.389, 5.416, 10.306], [1.56, 10.477, 10.492], [6.676, 9.743, 8.008], [6.801, 7.912, 6.266], [5.627, 1.62, 7.685], [6.175, 0.134, 5.609], [4.312, 8.046, 12.596], [0.434, 5.36, 7.009], [0.163, 8.031, 6.315], [10.156, 8.492, 9.486], [0.345, 9.414, 10.585], [7.824, 3.981, 13.086], [2.656, 0.628, 15.206], [0.928, 6.899, 7.222], [2.892, 5.455, 8.799], [7.207, 5.324, 6.284], [5.723, 0.474, 11.796], [3.725, 4.218, 12.803], [2.976, 4.305, 11.355], [3.293, 5.527, 13.72], [4.857, 4.509, 19.733], [1.595, 0.138, 21.664], [10.339, 8.243, 23.674], [6.782, 4.174, 20.149], [6.735, 4.217, 17.064], [3.342, 1.554, 22.147], [1.638, 7.726, 12.74], [6.44, 5.819, 15.753], [6.844, 0.185, 23.618], [9.697, 7.741, 17.147], [10.34, 6.803, 22.15], [8.45, 3.033, 18.22], [5.552, 3.311, 15.869], [8.632, 4.393, 19.786], [5.091, 7.918, 21.86], [4.297, 9.466, 19.16], [1.543, 2.53, 19.262], [5.183, 2.935, 18.521], [5.092, 9.391, 23.248], [8.603, 5.389, 21.664], [3.342, 0.185, 23.62], [8.588, 7.915, 21.862], [0.614, 0.657, 16.067], [1.07, 5.793, 17.561], [9.57, 0.837, 17.176], [6.838, 8.244, 23.676], [5.091, 2.669, 21.856], [6.843, 5.434, 23.619], [5.092, 4.14, 23.247], [1.555, 5.876, 19.51], [10.109, 6.579, 20.04], [10.344, 5.434, 23.624], [3.342, 5.436, 23.622], [3.342, 8.245, 23.674], [8.603, 0.138, 21.664], [1.594, 5.388, 21.664], [10.344, 0.183, 23.622], [1.25, 6.234, 14.043], [0.231, 9.252, 15.432], [8.592, 2.666, 21.862], [8.558, 5.521, 18.123], [1.67, 7.907, 19.097], [0.555, 4.601, 15.204], [1.591, 7.916, 21.863], [5.408, 5.543, 18.136], [10.206, 4.341, 17.091], [3.34, 6.805, 22.149], [6.839, 6.805, 22.15], [1.592, 9.39, 23.249], [3.623, 6.496, 19.969], [10.415, 1.494, 19.948], [8.979, 9.436, 19.234], [5.096, 0.142, 21.663], [10.344, 2.993, 23.671], [8.592, 9.389, 23.249], [6.84, 2.995, 23.673], [1.595, 2.666, 21.86], [1.594, 4.139, 23.249], [5.063, 7.559, 18.803], [3.344, 2.994, 23.673], [6.827, 7.1, 20.003], [5.189, 0.96, 19.043], [6.841, 1.556, 22.148], [2.798, 4.102, 19.492], [3.146, 1.322, 19.898], [8.595, 4.14, 23.248], [8.636, 0.847, 18.922], [2.17, 7.237, 15.392], [8.55, 7.59, 18.968], [10.343, 1.553, 22.147], [5.093, 5.39, 21.662], [6.805, 8.123, 17.698], [2.285, 9.72, 19.584], [0.193, 1.772, 14.484], [6.806, 0.187, 17.671], [1.327, 2.612, 17.25], [3.586, 2.645, 16.057], [3.655, 9.852, 16.513], [8.051, 9.176, 15.635], [4.654, 7.01, 15.109], [6.462, 7.192, 13.594], [5.458, 9.27, 15.696], [9.74, 3.414, 14.071], [4.254, 0.987, 17.245], [6.914, 1.314, 20.015], [0.212, 4.111, 19.295], [1.821, 9.992, 17.589], [8.587, 4.206, 15.732], [2.591, 1.174, 13.19], [7.749, 5.765, 14.325], [6.427, 9.542, 12.173], [1.308, 7.881, 17.121]]}, "structure_after_r2SCAN": {"cell_angstrom": [10.5, 10.5, 29.0], "elements": "O O O O O Si Si O Si Si Si Si O O O O O O Si O O O Si O Si Si O Si Si O O O O O O Si O O O O Si O O O O Si Si Si O O O Si Si Si O O O O O O O Si O O O Si O O Si Si O O Hf O O O Hf Hf O O O O Hf O O Hf O O Hf O Hf O O O Hf O O O O O Hf Hf O O O O O O O Hf O O O O O O O Hf Hf Hf Hf O O O O O Hf O O Hf Hf O O Hf Hf O O Hf Hf O Hf Hf O O Sc O O O Sm Sc O Sm O O Sc O O O O O Sc Sc O Sc", "tags": "00011101110100101100001110110011101000110001010010101100001001111000111112211211212111211122221112222112222221121112112221112222221211211211122111111111111111111111", "positions_angstrom": [[0.65, 7.372, 8.777], [7.923, 1.244, 9.006], [8.606, 9.774, 5.992], [9.588, 6.948, 14.388], [2.827, 9.389, 10.803], [7.787, 6.803, 10.14], [7.054, 9.508, 6.435], [6.417, 7.177, 10.915], [8.154, 2.844, 9.398], [5.968, 8.013, 12.233], [3.577, 5.791, 7.368], [6.816, 9.279, 16.42], [9.646, 9.429, 8.3], [1.666, 3.479, 5.44], [8.854, 7.982, 10.264], [0.365, 2.667, 7.539], [0.775, 5.169, 10.211], [2.985, 6.734, 10.82], [6.63, 6.561, 7.17], [2.725, 1.775, 7.062], [2.504, 6.864, 6.768], [7.392, 6.573, 8.615], [9.466, 8.238, 15.423], [1.456, 1.074, 11.555], [6.691, 3.265, 12.022], [6.426, 0.661, 8.743], [5.611, 0.53, 10.126], [9.948, 4.63, 10.945], [10.016, 9.482, 6.732], [9.395, 3.806, 5.668], [9.503, 3.191, 10.285], [8.618, 5.563, 10.783], [4.246, 0.558, 12.456], [0.58, 0.2, 6.549], [6.603, 1.677, 12.326], [1.262, 1.297, 7.552], [8.175, 3.65, 7.981], [7.003, 2.709, 5.741], [6.944, 3.357, 10.395], [5.332, 4.104, 12.407], [0.353, 3.848, 6.392], [1.536, 0.612, 8.98], [5.041, 6.431, 7.459], [3.278, 2.954, 13.683], [3.737, 4.37, 6.622], [2.887, 8.044, 11.72], [5.783, 1.675, 6.051], [3.136, 2.977, 6.057], [10.419, 4.671, 12.523], [4.432, 2.27, 5.324], [3.941, 7.66, 16.963], [7.929, 3.869, 6.394], [2.382, 5.354, 10.289], [1.579, 10.437, 10.462], [6.676, 9.743, 8.008], [6.801, 7.912, 6.266], [5.627, 1.62, 7.685], [6.175, 0.134, 5.609], [4.337, 8.009, 12.565], [0.434, 5.36, 7.009], [0.163, 8.031, 6.315], [10.156, 8.49, 9.483], [0.353, 9.394, 10.586], [7.864, 3.908, 12.96], [2.686, 0.523, 15.084], [0.928, 6.899, 7.222], [2.892, 5.455, 8.799], [7.207, 5.324, 6.284], [5.671, 0.456, 11.765], [3.73, 4.162, 12.698], [2.958, 4.17, 11.259], [3.259, 5.478, 13.555], [4.866, 4.391, 19.465], [1.614, -0.012, 21.428], [10.358, 8.093, 23.438], [6.796, 4.017, 19.788], [6.892, 4.123, 16.851], [3.361, 1.405, 21.911], [1.641, 7.747, 12.693], [6.589, 5.696, 15.553], [6.862, 0.035, 23.382], [9.709, 7.63, 16.925], [10.359, 6.653, 21.914], [8.542, 2.913, 17.994], [5.782, 3.136, 15.669], [8.673, 4.284, 19.556], [5.11, 7.768, 21.624], [4.317, 9.315, 19.014], [1.55, 2.402, 19.1], [5.04, 2.763, 18.291], [5.11, 9.241, 23.013], [8.621, 5.24, 21.428], [3.36, 0.036, 23.384], [8.607, 7.766, 21.626], [0.669, 0.566, 15.905], [1.096, 5.675, 17.373], [9.563, 0.709, 16.928], [6.856, 8.094, 23.441], [5.11, 2.519, 21.621], [6.862, 5.284, 23.383], [5.111, 3.991, 23.011], [1.587, 5.749, 19.296], [10.125, 6.453, 19.812], [10.363, 5.284, 23.388], [3.361, 5.286, 23.386], [3.361, 8.095, 23.438], [8.622, -0.012, 21.428], [1.613, 5.238, 21.429], [10.363, 0.034, 23.386], [1.211, 6.177, 13.89], [0.266, 9.183, 15.241], [8.611, 2.517, 21.626], [8.613, 5.406, 17.895], [1.712, 7.776, 18.913], [0.627, 4.472, 15.034], [1.61, 7.766, 21.627], [5.396, 5.414, 17.856], [10.291, 4.187, 16.894], [3.359, 6.656, 21.913], [6.858, 6.655, 21.914], [1.611, 9.241, 23.013], [3.662, 6.356, 19.742], [10.427, 1.344, 19.731], [9.048, 9.3, 18.992], [5.115, -0.008, 21.428], [10.362, 2.844, 23.435], [8.611, 9.24, 23.013], [6.859, 2.845, 23.437], [1.613, 2.516, 21.624], [1.613, 3.99, 23.013], [5.087, 7.441, 18.597], [3.363, 2.844, 23.438], [6.852, 6.938, 19.773], [5.201, 0.795, 18.858], [6.86, 1.407, 21.912], [2.81, 3.978, 19.256], [3.162, 1.179, 19.689], [8.614, 3.99, 23.012], [8.648, 0.702, 18.675], [2.142, 7.135, 15.262], [8.569, 7.464, 18.733], [10.362, 1.403, 21.911], [5.112, 5.241, 21.427], [6.824, 8.002, 17.479], [2.294, 9.589, 19.388], [0.331, 1.681, 14.288], [6.868, 0.049, 17.466], [1.305, 2.473, 17.098], [3.76, 2.553, 16.024], [3.664, 9.682, 16.271], [8.08, 9.059, 15.407], [4.701, 6.854, 14.943], [6.561, 7.156, 13.466], [5.489, 9.146, 15.489], [9.798, 3.294, 13.918], [4.379, 0.734, 17.041], [6.937, 1.195, 19.784], [0.241, 3.981, 19.134], [1.839, 9.878, 17.415], [8.686, 4.077, 15.544], [2.534, 1.177, 13.147], [7.852, 5.696, 14.103], [6.426, 9.548, 12.131], [1.305, 7.784, 16.952]]}, "notes_on_the_results": {"known_limit": "Where our DFT code holds a lanthanide's 4f shell in the core, it uses pslibrary's PAW files with an added f projector. That projector was set by agreement with VASP, so a repeat in VASP isn't wholly independent. "}, "run_times": ["melt and quench of 2 cells with the learned potential PET-MAD, 64 runs (164 atoms): 2,531 to 5,647 s each on 4 vCPUs (AMD EPYC, Intel Xeon).", "r²SCAN relaxation in our DFT code, 128 runs (164 atoms): 131 to 772 s each on 16 vCPUs (AMD EPYC, Intel Xeon).", "HSE06 single point in our DFT code, 4 runs (164 atoms): 539 to 1,003 s each on 16 vCPUs (AMD EPYC, Intel Xeon)."]}